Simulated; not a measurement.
{"formula": "Fe(H2PO4)3", "space_group": "R-3c", "property": "relaxed structure and formation energy", "method": {"name": "r²SCAN+U (U = 2.5 eV on Fe)", "program": "dft", "known_error": "On oxides and halides with a U in our tests, it missed measured formation enthalpies by 0.03 eV per atom and volumes by 1% on average. Its competing phases and elements may have used any of our builds. Put on one zero, their energies agreed within 0.13 meV per atom in nine of ten, but about one magnetic run in fifty ended in another state."}, "notes": ["The hull is built from a list of measured and predicted phases of these elements, in the same method. Most of those were relaxed by a learned potential and then loosely by DFT, which in a few left the potential's cell as it was.", "The energies of the metals with a U, and of O₂, F₂ and Cl₂, each have a shift that is fitted to measured formation enthalpies.", "The formation energy leaves out zero-point energy, which matters with so much hydrogen.", "A label such as O1 counts that element's sites, in the structure's order.", "The formation energy is relative to Fe's fitted energy, H₂ molecules, black P (measured enthalpies usually start from red P or else from white P, which lies higher) and O₂'s fitted energy.", "Our list of phases has no other structure of this formula, so none was compared.", "In our tests on oxides, the gap in r²SCAN with a U missed measured ones by 0.5 eV on average, and was about as often too wide as too narrow.", "r²SCAN+U can choose the wrong magnetic order, or give one to a crystal that really has none."], "caution": "Some of these results are doubtful; see the notes after them.", "values": {"formation_energy_eV_per_atom": -1.812, "energy_above_hull_meV_per_atom": 22, "band_gap_eV": 3.27, "gap_is_direct": true, "least_direct_gap_eV": 3.27, "density_g_per_cm3": 2.14, "volume_Å3_per_atom": 12.25, "magnetic_order": "antiferromagnetic", "kind_of_order_is_decided_in_this_method": true, "net_moment_μB_per_formula_unit": 0.0, "dimensions_of_bonding": 3, "is_polar": false, "nearest_neighbours_Å": {"H–O": 0.97, "P–O": 1.51, "Fe–O": 2.02}, "neighbours": {"Fe": "6 O at 2.02 Å [FeO₆ octahedron]", "H": "1 O at 0.97 Å, facing 1 O at 2.09 Å (O–H···O 146°)", "P": "4 O (2 at 1.51 and 2 at 1.57 Å)", "O1": "1 H at 0.97 Å and 1 P at 1.57 Å", "O2": "1 P at 1.51 Å and 1 Fe at 2.02 Å (P–O–Fe 134°)"}, "lowest_mixture_of_other_formulas": [{"formula": "(H3PO4)2·H2O", "space_group": "P2_1/c", "share_of_atoms": 0.493, "formation_energy_eV_per_atom": -1.597, "structure_is_from": "the Materials Project"}, {"formula": "FeHP2O7", "space_group": "P2_1/c", "share_of_atoms": 0.429, "formation_energy_eV_per_atom": -2.138, "structure_is_from": "the Materials Project"}, {"formula": "FePO4·2H2O", "space_group": "Pbca", "share_of_atoms": 0.078, "formation_energy_eV_per_atom": -1.667, "structure_is_from": "the Materials Project"}], "energy_above_that_mixture_meV_per_atom": 22}, "measured": ["Measured on Fe(H2PO4)3 (phase not stated): formation enthalpy -3875.2 kJ/mol, or -1.8256 eV/atom (298 K).", "Measured on Fe(H2PO4)3 (phase not stated): formation enthalpy -3875.2 kJ/mol (298 K)."], "structure": {"cell": {"a": 9.043, "c": 22.833}, "sites": [["Fe", "6b", 0, 0, 0], ["H", "36f", 0.1398, 0.2626, 0.386], ["P", "18e", 0.4537, 0, 0.25], ["O", "36f", 0.0634, 0.4235, 0.5369], ["O", "36f", 0.0546, 0.2017, 0.0516]], "relaxed_in": "r²SCAN+U (U = 2.5 eV on Fe)", "before_relaxation": {"source": "a calculated one from the Materials Project", "space_group": "R-3c", "cell": {"a": 8.629, "c": 25.663}, "sites": [["Fe", "6b", 0, 0, 0], ["H", "36f", 0.0835, 0.2476, 0.3996], ["P", "18e", 0.4067, 0, 0.25], ["O", "36f", 0.0298, 0.4621, 0.5512], ["O", "36f", 0.1012, 0.221, 0.047]]}}, "notes_on_the_results": {"notes": ["DFT reaches this structure both by itself and after a learned potential has taken the relaxation's first steps. No distortion of lower symmetry was looked for, except any that an order of spins or orbitals brings, so the crystal may be unstable against one.", "The crystal's relaxation moved far from the starting structure.", "Through its 6 O, Fe shares corners with 6 P. Through its 4 O, P shares corners with 2 Fe.", "Occupations of the d shells' natural orbitals, out of 1 for each spin, with U = 2.5 eV on Fe: Fe, majority 1.00 × 2, 0.99 × 3 and minority 0.22 × 2, 0.09, 0.07 × 2.", "The band gap is direct, at the zone-boundary point k = (0.5, 0, 0.5). The conduction bands are as low at Γ, to within 0.01 eV. Here k is in the reciprocal axes of the conventional cell."]}, "run_times": {"relaxation_and_ground_state": ["The learned potential PET-OMat, first guess at the structure, which DFT may not use (44 atoms): 19 s on 4 vCPUs (Intel Xeon).", "r²SCAN+U single point, 4 runs (44 atoms, 16 k-points): from 8 s (light settings) to 19 s (spin-polarised, light settings) on 4 vCPUs (AMD EPYC), summing to 65 s.", "r²SCAN+U single point, 11 runs (spin-polarised): from 6 s (44 atoms, 16 k-points, light settings) to 39 s (88 atoms, 32 k-points, light settings) on 16 vCPUs (AMD EPYC), summing to 3.3 min.", "r²SCAN+U relaxation, 3 runs (44 atoms, 16 k-points, spin-polarised): from 15 s (6 steps) to 21 s (9 steps) on 16 vCPUs (AMD EPYC), summing to 52 s.", "r²SCAN+U single point with band energies, 2 runs (44 atoms, 4×4×4 k-mesh, spin-polarised): 32 s (bands at 13 k-points) and 55 s (bands at 34 k-points) on 16 vCPUs (AMD EPYC).", "Together these used 95 vCPU-minutes."]}}